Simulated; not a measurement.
{"formula": "Hf3Zr3MnTe2", "space_group": "P-62m", "property": "magnetic ground state among collinear orders", "method": {"name": "r²SCAN", "program": "dft", "known_error": "On metals of V to Ni other than oxides and halides in our tests, it told rightly whether a magnet has a net moment or is an antiferromagnet in 82 of 96, made strong magnets' net moments 14% too large on average, and gave moments to 13 of 22 that have no magnetic order. Its competing phases and elements may have used any of our builds. Put on one zero, their energies agreed within 0.13 meV per atom in nine of ten, but about one magnetic run in fifty ended in another state."}, "notes": ["The moments are spins alone, and a site's is that within a sphere whose radius is about 0.4 of its atom's shortest bond.", "The values with spin–orbit coupling rest on a further run, with no atom moved and the spins started along c. All the others leave it out.", "Moments that are too large can reverse the polarisation's sign, as they do in iron.", "In our tests r²SCAN made most magnetic metals' net moments too large, a few by over half. A weak moment can be several times too large, and even a large one may not be real."], "caution": "Some of these results are doubtful; see the notes after them.", "structure": {"cell": {"a": 7.686, "c": 3.724}, "sites": [["Hf", "3f", 0.2379, 0, 0], ["Zr", "3g", 0.5925, 0, 0.5], ["Mn", "1b", 0, 0, 0.5], ["Te", "2c", "1/3", "2/3", 0]], "relaxed_in": "r²SCAN", "starting_structure": "a calculated one from the Open Quantum Materials Database"}, "values": {"magnetic_order": "ferromagnetic", "kind_of_order_is_decided_in_this_method": true, "net_moment_μB_per_formula_unit": 2.5, "magnetisation_T": 0.15, "site_moments_μB": {"Hf": -0.07, "Zr": 0.07, "Mn": 2.55}, "spin_polarisation_at_fermi_level_percent": -4, "with_spin_orbit": {"sizes_of_spin_moments_μB": {"Mn": 2.57}, "net_spin_moment_μB_per_formula_unit": 2.57}, "without_it_on_the_same_k_points": {"sizes_of_spin_moments_μB": {"Mn": 2.56}, "net_spin_moment_μB_per_formula_unit": 2.55}, "list_of_orders": [{"order": "parallel spins", "energy_meV_per_magnetic_atom": 0}, {"order": "spins opposed in none of the Mn–Mn pairs at 3.73 Å and 1/3 at 7.68 Å", "energy_meV_per_magnetic_atom": 16.4}, {"order": "spins opposed in none of the Mn–Mn pairs at 3.73 Å and 2/3 at 7.68 Å", "energy_meV_per_magnetic_atom": 31}, {"order": "spins opposed in half of the Mn–Mn pairs at 3.73 Å and none at 7.68 Å", "energy_meV_per_magnetic_atom": 100}, {"order": "spins opposed in all of the Mn–Mn pairs at 3.73 Å and 2/3 at 7.68 Å", "energy_meV_per_magnetic_atom": 229}]}, "ground_state": {"method": "r²SCAN", "program": "dft", "energy_above_hull_meV_per_atom": 5}, "notes_on_the_results": {"notes": ["By their coarse meshes of k-points, the list's energies can be several meV off.", "The polarisation is averaged over about 0.1 eV, and is negative since it favours the minority spin.", "This is the lowest state found from 12 collinear starts. The list's distances and energies, per Mn, are from rougher runs with fewer k-points, on the structure relaxed from parallel spins. With the two compared states relaxed and with the full k-points, the best other state of short period (spins opposed in none of the pairs at 3.73 Å and 2/3 at 7.68 Å) lies 33 meV per Mn higher. An order that turns over less often, as with two layers up and two down, or unevenly, as with one spin in four, lies closer to parallel spins, at +13.9 meV per Mn with the full k-points, but isn't counted as the best other state. The list leaves out further states, from +114 up."]}}